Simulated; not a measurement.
{"material": "amorphous SiO₂/largely crystalline HfO₂ with an oxide layer of 75% Ho and 25% Ce", "family": "dipole layers between amorphous silica and largely crystalline hafnia", "design": {"dopant": "Ho", "codopant": "Ce", "share": 25}, "added_cations_1e14_per_cm2": {"Ce": 1.81, "Ho": 5.44}, "method": "Learned potentials made this structure. NEP89 quenched the two films, and PET-MAD relaxed them, and then, with every mass set to 25 u, melted the middle of the stack at 5000 K, held it at 3200 K for 4.5 ps, cooled it to 1400 K in 9 ps and then to 100 K, and relaxed it. r²SCAN in our DFT code at 500 eV (PAW, Γ point, dipole correction) then relaxed it for up to 12 steps, towards 0.12 eV/Å. Atoms tagged 0 stayed where the potentials put them, and those tagged 2 moved as one body. The undoped stacks' and crystalline oxides' values were calculated beforehand in our DFT code, with the same PAW files. A threshold shift is the vacuum step of a blank, which is the same stack with a layer of HfO₂, less this stack's. The learned potential is poor for open 4f shells, so it melted Y in place of Ho, and only the DFT relaxation tells the two apart. There Ho is trivalent, with its 4f electrons held in the core, so their levels are left out of the gap.", "check_against_measurements": "This method missed its check: for six elements, differences between mean shifts were 0.32 V off, where 0.25 was allowed and predicting no change gives 0.44. That supports a large change's direction, and not its size. The other quantities are unchecked. No measured shift was compared for Ce. No measured shift was compared for Ho.", "limits": "There is no silicon channel, gate metal or fixed charge, and the layer was put at the interface by hand. The potentials have no explicit long-range electrostatics. PET-MAD's energies favour large dipoles more than r²SCAN's do, so it probably exaggerates differences between layers. The slab's free faces can set its gap. The melt's height is fixed by an assumed volume for each oxide, which the added thickness mostly repeats.", "note": "This is one small glass. Its step scatters from glass to glass by 0.6 to 1.2 V, depending on the layer, so only the mean of many is a prediction. A state's shares are as our DFT code divides it among the atoms, and another division would give other shares.", "caution": "Some of these results are doubtful; see the notes after them.", "zero_of_the_shifts": "The blank only adds HfO₂ to HfO₂, which should shift nothing, yet its vacuum step lies 0.26 ± 0.05 V from that of the stack with no layer, for an unknown cause. So the zero of these shifts is unsure by about that much, and those from the blank were mostly more negative than the measured ones.", "threshold_shift_of_all_cells_V": {"mean": -0.411, "standard_error": 0.067, "cells": 126, "mean_from_the_stack_with_no_layer": -0.133}, "r2SCAN": {"vacuum_step_hafnia_less_silica_eV": -1.246, "slab_gap_eV": 1.331, "highest_filled_state_shares": {"O": 0.94, "Si": 0.01, "Hf": 0.0, "Ho": 0.05, "Ce": 0.0}, "lowest_empty_state_shares": {"O": 0.04, "Si": 0.0, "Hf": 0.0, "Ho": 0.0, "Ce": 0.96}, "threshold_shift_V": -0.431, "largest_force_left_eV_per_angstrom": 0.071, "dopants": {"Ce": {"effective_coordination_number": 5.45, "oxygen_bond_angstrom": 2.266, "share_of_its_oxygens_on_Si": 0.36, "share_of_its_oxygens_on_Hf": 0.55}, "Ho": {"effective_coordination_number": 4.41, "oxygen_bond_angstrom": 2.198, "share_of_its_oxygens_on_Si": 0.68, "share_of_its_oxygens_on_Hf": 0.23}}, "Si_O_Si_bridges": 40, "oxygens_on_one_Si": 16, "O_O_bonds": 0}, "structure_from_the_learned_potentials": {"cell_angstrom": [10.5, 10.5, 29.0], "elements": "O O O O Si O O Si Si Si O O Si O O O O Si Si O O O O O Si Si O Si O O O O O Si Si Si O Si Si Si Si O O O O O O Si O O O O O O O O O O Si Si Si O O Si O O Si O O O Si O O O Hf O O Hf O O O Hf O O Hf O Hf Hf O O O O Hf Hf Hf O O O Hf Hf O O O O O O O Hf Hf Hf Hf O O Hf Hf O O O O Hf O O Hf Hf O Hf O Hf O O O Hf O O O O O O Hf O O O O O Ho Ho O O Ce O Ho O Ce O O O O Ho O O O O O Ho Ho", "tags": "010010111110011101101110100110101000000001110010011010100001000001101110212112121222212221121112211222222211111112221111121121121212121222221211111111111111111111111", "positions_angstrom": [[6.782, 2.084, 7.267], [1.221, 1.277, 10.489], [2.41, 1.189, 8.065], [6.141, 0.869, 5.028], [5.918, 5.178, 15.103], [6.708, 7.78, 6.296], [6.927, 9.773, 11.831], [10.324, 2.092, 10.695], [10.267, 5.076, 9.566], [1.921, 9.372, 16.21], [6.001, 1.347, 9.531], [4.824, 8.987, 5.149], [7.979, 6.825, 6.714], [4.724, 0.746, 14.268], [8.963, 8.281, 10.614], [0.788, 6.009, 10.335], [10.348, 5.186, 7.95], [2.342, 0.593, 9.564], [8.309, 7.165, 9.587], [9.706, 1.882, 7.67], [9.485, 3.595, 14.455], [1.172, 4.012, 18.033], [3.11, 7.277, 12.545], [5.014, 4.557, 7.465], [8.751, 3.086, 13.087], [10.426, 5.354, 6.334], [1.465, 5.712, 5.882], [7.588, 7.365, 14.345], [2.034, 9.446, 9.26], [2.702, 5.34, 8.16], [8.727, 5.633, 9.874], [10.083, 3.88, 5.778], [10.375, 3.511, 9.952], [9.359, 0.531, 8.504], [7.016, 2.098, 5.655], [4.957, 0.007, 5.756], [5.346, 5.989, 5.206], [6.513, 0.741, 8.125], [1.21, 9.049, 7.788], [5.143, 7.518, 5.816], [9.977, 2.309, 6.124], [9.08, 7.785, 14.719], [0.28, 8.407, 12.739], [5.271, 2.806, 11.52], [9.336, 6.486, 5.839], [7.905, 10.429, 8.143], [3.711, 0.879, 10.366], [2.366, 6.455, 7.033], [0.948, 1.643, 5.789], [7.834, 4.104, 12.261], [5.036, 5.35, 13.745], [7.331, 5.355, 6.903], [2.426, 5.714, 16.551], [8.602, 1.874, 5.315], [3.923, 3.298, 9.283], [1.222, 7.476, 7.578], [6.362, 3.542, 5.254], [3.753, 7.246, 6.679], [2.174, 0.802, 6.469], [7.515, 8.37, 11.471], [5.979, 4.816, 6.184], [10.334, 9.829, 8.063], [5.356, 10.391, 7.354], [4.13, 4.898, 8.781], [1.809, 9.721, 6.44], [4.787, 5.647, 9.996], [4.709, 2.194, 10.137], [3.577, 0.885, 5.648], [9.277, 1.033, 10.025], [6.811, 7.387, 10.275], [0.13, 7.94, 14.247], [8.545, 7.534, 8.034], [7.627, 5.627, 22.146], [0.904, 6.515, 14.521], [2.376, 6.746, 22.442], [0.486, 6.65, 18.417], [9.155, 4.502, 16.975], [9.378, 1.495, 22.444], [9.285, 7.044, 20.313], [7.625, 8.154, 21.954], [9.54, 4.27, 19.873], [4.126, 4.163, 23.542], [4.117, 2.906, 21.959], [5.876, 8.119, 23.905], [2.375, 1.498, 22.444], [4.017, 7.19, 18.362], [5.878, 6.745, 22.437], [4.125, 9.412, 23.54], [2.378, 5.312, 23.972], [3.17, 8.472, 15.678], [0.67, 1.379, 18.469], [0.623, 8.153, 21.956], [7.647, 8.459, 19.8], [2.47, 0.422, 18.537], [3.955, 3.113, 19.885], [5.879, 5.311, 23.966], [0.624, 2.904, 21.961], [7.534, 9.93, 18.329], [5.905, 0.641, 18.625], [5.877, 1.496, 22.442], [9.377, 2.868, 23.914], [2.373, 8.12, 23.912], [5.876, 0.06, 23.969], [2.377, 0.062, 23.97], [4.125, 0.381, 22.15], [7.625, 2.903, 21.958], [4.366, 4.642, 18.679], [9.113, 5.754, 18.526], [7.794, 3.18, 19.947], [0.715, 3.032, 19.75], [4.17, 8.489, 19.873], [2.365, 6.991, 20.291], [4.335, 9.841, 18.222], [0.626, 9.408, 23.541], [7.627, 9.408, 23.539], [9.377, 0.058, 23.97], [7.133, 4.754, 18.977], [2.377, 9.544, 20.05], [5.882, 7.063, 20.223], [9.254, 0.608, 18.444], [7.609, 7.16, 18.196], [7.627, 0.378, 22.152], [2.421, 5.67, 18.542], [5.732, 6.106, 18.281], [9.375, 8.117, 23.908], [0.71, 8.21, 19.741], [2.316, 4.279, 20.19], [7.628, 4.162, 23.539], [5.861, 2.093, 20.226], [9.375, 5.311, 23.968], [3.968, 1.917, 18.237], [0.627, 4.16, 23.545], [2.422, 1.727, 20.291], [5.875, 2.871, 23.91], [5.288, 6.069, 16.297], [0.627, 0.377, 22.151], [0.628, 5.626, 22.152], [2.375, 2.87, 23.916], [9.378, 6.744, 22.439], [4.118, 8.156, 21.956], [9.354, 1.746, 20.277], [4.125, 5.629, 22.151], [2.608, 0.381, 16.372], [0.684, 9.136, 15.232], [5.05, 9.647, 15.757], [6.091, 1.063, 12.674], [6.477, 8.369, 14.891], [7.733, 1.944, 13.753], [8.005, 2.6, 16.003], [9.259, 1.096, 16.496], [6.076, 5.252, 11.728], [7.404, 7.261, 12.689], [0.753, 4.483, 15.794], [9.898, 2.312, 12.215], [5.902, 9.638, 20.179], [1.408, 9.194, 17.777], [7.39, 5.808, 14.814], [3.203, 6.587, 14.519], [2.308, 3.378, 15.124], [9.605, 9.462, 19.623], [5.924, 0.983, 16.638], [7.68, 2.01, 18.348], [5.933, 3.621, 15.58], [1.597, 7.736, 11.259], [4.041, 2.216, 15.795]]}, "structure_after_r2SCAN": {"cell_angstrom": [10.5, 10.5, 29.0], "elements": "O O O O Si O O Si Si Si O O Si O O O O Si Si O O O O O Si Si O Si O O O O O Si Si Si O Si Si Si Si O O O O O O Si O O O O O O O O O O Si Si Si O O Si O O Si O O O Si O O O Hf O O Hf O O O Hf O O Hf O Hf Hf O O O O Hf Hf Hf O O O Hf Hf O O O O O O O Hf Hf Hf Hf O O Hf Hf O O O O Hf O O Hf Hf O Hf O Hf O O O Hf O O O O O O Hf O O O O O Ho Ho O O Ce O Ho O Ce O O O O Ho O O O O O Ho Ho", "tags": "010010111110011101101110100110101000000001110010011010100001000001101110212112121222212221121112211222222211111112221111121121121212121222221211111111111111111111111", "positions_angstrom": [[6.782, 2.084, 7.267], [1.25, 1.261, 10.48], [2.41, 1.189, 8.065], [6.141, 0.869, 5.028], [6.036, 5.219, 15.025], [6.708, 7.78, 6.296], [6.908, 9.752, 11.806], [10.366, 2.09, 10.672], [10.319, 5.08, 9.567], [2.083, 9.448, 16.096], [6.016, 1.353, 9.534], [4.824, 8.987, 5.149], [7.979, 6.825, 6.714], [4.872, 0.755, 14.208], [8.966, 8.338, 10.564], [0.863, 5.999, 10.321], [10.348, 5.186, 7.95], [2.367, 0.581, 9.556], [8.343, 7.166, 9.591], [9.706, 1.882, 7.67], [9.548, 3.629, 14.398], [1.327, 4.099, 17.954], [3.187, 7.292, 12.539], [5.014, 4.557, 7.465], [8.814, 3.089, 13.046], [10.426, 5.354, 6.334], [1.465, 5.712, 5.882], [7.741, 7.389, 14.343], [2.058, 9.44, 9.243], [2.702, 5.34, 8.16], [8.792, 5.65, 9.896], [10.083, 3.88, 5.778], [10.424, 3.51, 9.935], [9.359, 0.531, 8.504], [7.016, 2.098, 5.655], [4.957, 0.007, 5.756], [5.346, 5.989, 5.206], [6.513, 0.741, 8.125], [1.21, 9.049, 7.788], [5.143, 7.518, 5.816], [9.977, 2.309, 6.124], [9.238, 7.794, 14.726], [0.342, 8.333, 12.651], [5.302, 2.82, 11.506], [9.336, 6.486, 5.839], [7.905, 10.429, 8.143], [3.736, 0.875, 10.352], [2.366, 6.455, 7.033], [0.948, 1.643, 5.789], [7.885, 4.085, 12.208], [5.181, 5.424, 13.659], [7.331, 5.355, 6.903], [2.581, 5.781, 16.487], [8.602, 1.874, 5.315], [3.927, 3.298, 9.281], [1.222, 7.476, 7.578], [6.362, 3.542, 5.254], [3.753, 7.246, 6.679], [2.174, 0.802, 6.469], [7.554, 8.37, 11.466], [5.979, 4.816, 6.184], [10.334, 9.829, 8.063], [5.356, 10.391, 7.354], [4.13, 4.898, 8.781], [1.809, 9.721, 6.44], [4.802, 5.649, 9.985], [4.72, 2.201, 10.134], [3.577, 0.885, 5.648], [9.296, 1.042, 10.024], [6.848, 7.328, 10.315], [0.27, 7.948, 14.19], [8.545, 7.534, 8.034], [7.791, 5.773, 22.053], [1.062, 6.546, 14.505], [2.539, 6.892, 22.35], [0.647, 6.744, 18.341], [9.325, 4.579, 16.905], [9.541, 1.64, 22.351], [9.433, 7.158, 20.218], [7.789, 8.299, 21.861], [9.698, 4.376, 19.782], [4.289, 4.308, 23.45], [4.281, 3.052, 21.867], [6.04, 8.264, 23.813], [2.539, 1.643, 22.351], [4.181, 7.297, 18.266], [6.041, 6.89, 22.345], [4.289, 9.557, 23.448], [2.542, 5.458, 23.88], [3.347, 8.552, 15.588], [0.83, 1.478, 18.388], [0.786, 8.298, 21.864], [7.81, 8.558, 19.702], [2.624, 0.525, 18.431], [4.114, 3.212, 19.788], [6.043, 5.456, 23.873], [0.788, 3.049, 21.869], [7.699, 10.031, 18.246], [6.068, 0.737, 18.54], [6.04, 1.641, 22.35], [9.54, 3.013, 23.821], [2.537, 8.265, 23.819], [6.04, 0.205, 23.876], [2.541, 0.207, 23.877], [4.289, 0.526, 22.058], [7.789, 3.049, 21.866], [4.54, 4.761, 18.631], [9.274, 5.851, 18.433], [7.954, 3.291, 19.852], [0.874, 3.136, 19.666], [4.323, 8.598, 19.774], [2.536, 7.115, 20.196], [4.494, 9.94, 18.118], [0.789, 9.554, 23.448], [7.79, 9.553, 23.446], [9.54, 0.203, 23.878], [7.293, 4.852, 18.872], [2.532, 9.66, 19.942], [6.044, 7.181, 20.126], [9.417, 0.706, 18.363], [7.766, 7.262, 18.095], [7.79, 0.524, 22.059], [2.583, 5.766, 18.465], [5.889, 6.211, 18.19], [9.539, 8.262, 23.816], [0.874, 8.318, 19.641], [2.476, 4.382, 20.104], [7.791, 4.307, 23.446], [6.018, 2.205, 20.134], [9.539, 5.456, 23.875], [4.123, 2.022, 18.119], [0.79, 4.305, 23.452], [2.592, 1.833, 20.193], [6.039, 3.016, 23.818], [5.382, 6.101, 16.209], [0.79, 0.522, 22.058], [0.792, 5.771, 22.059], [2.538, 3.016, 23.823], [9.542, 6.89, 22.346], [4.281, 8.301, 21.864], [9.511, 1.859, 20.185], [4.289, 5.775, 22.058], [2.75, 0.466, 16.259], [0.864, 9.188, 15.098], [5.225, 9.704, 15.703], [6.183, 1.091, 12.602], [6.645, 8.403, 14.901], [7.806, 1.941, 13.709], [8.097, 2.66, 15.942], [9.416, 1.196, 16.416], [6.151, 5.254, 11.664], [7.547, 7.281, 12.696], [0.918, 4.508, 15.718], [9.971, 2.311, 12.199], [6.056, 9.759, 20.084], [1.565, 9.283, 17.664], [7.526, 5.829, 14.808], [3.358, 6.629, 14.508], [2.539, 3.476, 15.027], [9.773, 9.567, 19.534], [6.098, 1.05, 16.548], [7.839, 2.104, 18.26], [6.027, 3.656, 15.477], [1.714, 7.708, 11.225], [4.184, 2.236, 15.693]]}, "notes_on_the_results": {"known_limit": "Where our DFT code holds a lanthanide's 4f shell in the core, it uses pslibrary's PAW files with an added f projector. That projector was set by agreement with VASP, so a repeat in VASP isn't wholly independent. "}, "run_times": ["melt and quench of 2 cells with the learned potential PET-MAD, 64 runs (165 atoms): 2,097 to 5,542 s each on 4 vCPUs (AMD EPYC, Intel Xeon).", "r²SCAN relaxation in our DFT code, 128 runs (165 atoms): 341 to 6,477 s each on 16 vCPUs (AMD EPYC, Intel Xeon).", "HSE06 single point in our DFT code, 4 runs (165 atoms): 601 to 777 s each on 16 vCPUs (AMD EPYC)."]}